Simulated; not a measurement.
{"formula": "CdZnS2", "space_group": "Pna2_1", "property": "point defect", "of": {"defect": "Zn on Cd's site"}, "method": {"name": "HSE06 supercell at one k-point, with the atoms held where r²SCAN left them after a search in PBEsol, and corrected for its size", "program": "VASP 6.6.1, with our DFT code for the band gap and the permittivities, and pydefect 0.10.1 for the correction"}, "notes": ["Charges from +2 to −2 were calculated, in a supercell of 48 atoms whose images lie 9.5 Å apart. There, at one mean-value k-point, away from Γ, VASP relaxed 17 defect structures with PBEsol, and then, with r²SCAN, the best at each charge that the defect held. A relaxation stops, often at its first step in the second functional, once it is predicted to gain under 4 meV more in the first or 8 meV in the second, and that gain is counted. One that runs out of steps may have up to 50 meV left. The size correction (after Kumagai and Oba) uses a static permittivity of 8.6 to 9.2 by axis.", "VASP then ran HSE06 on one of the defect's structures and on the perfect cell, with the atoms held. Those are the states that were stable in r²SCAN or might become so, and the hybrid hasn't tested any other charge. The valence-band top is the perfect cell's highest level, moved by r²SCAN's step from its k-point to the true top, and the gap of 2.7 eV is HSE06's by our DFT code.", "An electron that might trap itself beside it wasn't sought. Only the nearest neighbours are listed, so longer bonds may be left out.", "The remaining notes are on the crystal's structure and ground state.", "The gap in r²SCAN is typically 20 to 30% too narrow, by our tests."], "caution": "Some of these results are doubtful; see the notes after them.", "values": {"host_band_gap_eV": 2.69, "stable_charges": [0], "transition_levels": []}, "structure": {"cell": {"a": 6.866, "b": 7.988, "c": 6.5}, "sites": [["Cd", "4a", 0.0876, 0.1235, 0], ["Zn", "4a", 0.0781, 0.6261, -0.0003], ["S", "4a", 0.0678, 0.6115, 0.6402], ["S", "4a", 0.097, 0.1386, 0.6083]], "relaxed_in": "r²SCAN", "starting_structure": "a calculated one from the Alexandria database"}, "ground_state": {"method": "r²SCAN", "program": "our DFT code", "energy_above_hull_meV_per_atom": 6, "magnetic_order": "none"}, "notes_on_the_results": {"notes": ["The defect is neutral at every Fermi level, with no level found in the gap. No positive state was found to be stable in the gap. No negative state was found to be stable in the gap.", "Counting from the valence-band top, the study from r²SCAN's energies, in the same gap, has no level in the gap.", "At a charge of 0, it has 4 S at 2.38 Å, where Cd had 4 S at 2.54 Å.", "HSE06 often makes so wide a gap too narrow, by a few tenths of an eV or, in the widest, by over 2 eV, so levels may lie further from one edge or both than is given, and one just inside the true gap may be missed."], "on_the_method": {"known_error": "This sort of defect wasn't checked systematically, but donors' levels deeper than 0.1 eV were 0.3 eV from measured ones on average, and anion vacancies' 0.5 eV."}}, "run_times": {"this_property": ["Our DFT code, r²SCAN single point (16 atoms, 36 k-points): 22 s on 4 vCPUs (AMD EPYC).", "Our DFT code, HSE06 single point (16 atoms, 36 k-points): 91 s on 16 vCPUs (AMD EPYC).", "Our DFT code, r²SCAN single point with band energies (16 atoms, 54 k-points, bands at 4 k-points): 28 s on 4 vCPUs (AMD EPYC).", "Our DFT code, r²SCAN DFPT Γ-point phonons, permittivity and Born charges with their ground state (16 atoms, 48 k-points, 150-point k-mesh for the density and further k-points of its own for the field's response): 2.8 min on 16 vCPUs (AMD EPYC).", "pydefect, finite-size charge corrections, 16 runs: 2 to 3 s each on 4 vCPUs (AMD EPYC), summing to 34 s.", "Its runs, timed or not, include those on the perfect crystal, and the semilocal search for the defect's structures."]}}